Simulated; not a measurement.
{"formula": "C12H13N3O4", "space_group": "Cc", "property": "refractive index and optical absorption", "method": {"name": "r²SCAN+rVV10 by independent particles, moved to HSE06's gap, without excitons, local fields, phonons or spin–orbit coupling", "program": "dft", "known_error": "In our tests on three crystals of molecules or rare-gas atoms the refractive index was 6 to 9% too high, partly because their relaxed cells are denser than the measured ones."}, "notes": ["Local fields, which are strong in a molecule or a molecular ion, would lower the index most along its bonds, and can halve the birefringence, though they hardly changed a carbonate's.", "The onsets rest on HSE06's gap, which is too narrow in such crystals, and leave out excitons, which lower a real edge and so take back much of that error, or reverse it. In our two tests, that gap lay 0.3 and 0.4 eV above the measured edge of absorption.", "Coordinates of k are in the reciprocal axes of the conventional cell.", "The remaining notes are on the crystal's structure and ground state.", "In a crystal of molecules, the gap in r²SCAN+rVV10 was typically 35 to 45% narrower than by G₀W₀ in our tests."], "values": {"refractive_index_at_long_wavelengths": 1.75, "electronic_permittivity": 3.08, "refractive_index_at_589_nm": 1.8, "refractive_index_at_589_nm_by_polarisation": {"at 22° from c": 1.66, "at 63° from a": 1.8, "along b": 1.94}, "birefringence_at_long_wavelengths": 0.244, "birefringence_at_589_nm": 0.276, "abbe_number": 21, "onset_of_direct_absorption_at_1_per_μm_eV": 4.04, "onset_above_band_gap_eV": 0.04, "onset_of_direct_absorption_at_10_per_μm_eV": 4.56, "direct_absorption_at_589_nm_per_μm": 0, "efficiency_of_an_ideal_solar_cell_0.5_μm_thick_by_direct_absorption_percent": 0.0}, "structure": {"cell": {"a": 13.028, "b": 12.951, "c": 9.257, "beta": 130.78}, "sites": [["C", "4a", 0, 0.0226, 0], ["C", "4a", -0.0001, 0.3105, 0.0385], ["C", "4a", 0.1182, 0.386, 0.7632], ["C", "4a", 0.1519, 0.4815, 0.8531], ["C", "4a", 0.2091, 0.3336, 0.7586], ["C", "4a", 0.276, 0.4736, 0.432], ["C", "4a", 0.3027, 0.2072, 0.1503], ["C", "4a", 0.3355, 0.377, 0.845], ["C", "4a", 0.3675, 0.4759, 0.9264], ["C", "4a", 0.3599, 0.2961, 0.2538], ["C", "4a", 0.4394, 0.1044, 0.4258], ["C", "4a", 0.4616, 0.2895, 0.4553], ["H", "4a", 0.0062, 0.018, 0.8875], ["H", "4a", 0.0204, 0.3511, 0.6952], ["H", "4a", 0.0777, 0.319, 0.1913], ["H", "4a", 0.0852, 0.023, 0.6187], ["H", "4a", 0.0914, 0.1399, 0.2104], ["H", "4a", 0.082, 0.4777, 0.3589], ["H", "4a", 0.1822, 0.2595, 0.6877], ["H", "4a", 0.2245, 0.2076, -0.0034], ["H", "4a", 0.3019, 0.3982, 0.4987], ["H", "4a", 0.3004, 0.0488, 0.1489], ["H", "4a", 0.3244, 0.3695, 0.1801], ["H", "4a", 0.4011, 0.2581, 0.8022], ["H", "4a", 0.4657, 0.0265, 0.4811], ["O", "4a", 0.2266, 0.2094, 0.4623], ["O", "4a", 0.2271, 0.0422, 0.4675], ["O", "4a", 0.3553, 0.1282, 0.7337], ["O", "4a", 0.4316, 0.3285, 0.8544], ["N", "4a", 0.0223, 0.1276, 0.0672], ["N", "4a", 0.2691, 0.1275, 0.5541], ["N", "4a", 0.3418, 0.1137, 0.2346]], "relaxed_in": "r²SCAN+rVV10", "starting_structure": "a measured one from the Crystallography Open Database"}, "ground_state": {"method": "r²SCAN+rVV10", "program": "dft", "energy_above_hull_meV_per_atom": 303, "magnetic_order": "none"}, "notes_on_the_results": {"notes": ["Every transition is moved up by 0.86 eV, which makes the least direct gap 4.03 eV, as in HSE06. The band gap in HSE06 is 4.00 eV, and without phonons nothing is absorbed between the two.", "The transition across r²SCAN+rVV10's least direct gap, at the zone-boundary point k = (0.5, 0.5, 0), is weak: its Kane energy 2|p|²/m is 0.02 eV, as a mean over polarisations. The first transition at that point whose mean Kane energy is 1 eV or more lies 0.84 eV higher.", "Some polarisation reaches 1 per μm at 4.03 eV, and at 4.21 eV all of them do, a spread of 0.19 eV. The first polarisation lies at 20° from c and the last at 20° from c, 0° apart. In between, the strongest absorption falls back to 1.5 per μm, at 4.18 eV.", "Up to 11 eV, the mean ε₂, smoothed by 0.1 eV, has 5 peaks, of which the lowest in energy and the most prominent are 3.2 at 4.8 eV, 3.1 at 5.3 eV, 3.0 at 5.7 eV and 5.9 at 6.5 eV.", "The remaining notes are on the crystal's structure and ground state.", "Its volume ends 7% smaller and its cell's c ends 8% shorter than in the measured structure from which it began. The calculation leaves out thermal and zero-point expansion."]}, "run_times": {"this_property": ["HSE06 single point with band energies (64 atoms, 2×2×2 k-mesh, bands at 2 k-points): 15 s on 16 vCPUs (AMD EPYC).", "r²SCAN+rVV10 single point with independent-particle optics (64 atoms, 3×3×3 k-mesh, 248 bands, k·p interpolation between the k-points): 58 s on 16 vCPUs (Intel Xeon).", "r²SCAN+rVV10 single point with independent-particle optics (64 atoms, 3×3×3 k-mesh, 1 k-point for the optics, 88 empty bands): 29 s on 16 vCPUs (AMD EPYC).", "Together these used 27 vCPU-minutes."]}}